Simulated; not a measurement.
{"formula": "La3In4Ge", "space_group": "I4/mcm", "property": "dilute substitutional solute", "of": {"solute": "B", "on_the_site_of": "Ge"}, "method": {"name": "r²SCAN supercell, relaxed in a fixed cell and corrected for its strain", "program": "dft", "known_error": "In pure non-magnetic metals, plain r²SCAN missed 22 measured heats of solution by 0.13 eV on average and up to 0.5, 32 changes of volume by 0.6 Å³ and up to 3.8, with transition metals' the worst, and 18 bindings with a vacancy by 0.07 eV and up to 0.2, and all three heats at saturation were 0.3 to 0.7 eV too high; no compound was checked."}, "notes": ["One atom of B took the place of one of Ge in a supercell of 64 atoms that repeats every 12.3 Å, and the atoms were relaxed in the fixed cell."], "values": {"replaces": "Ge", "heat_of_solution_from_its_element_eV": 2.04, "chemical_potential_of_the_replaced_atom_for_that_heat_from_its_element_eV": -0.89, "heat_of_solution_at_saturation_eV": 2.6, "change_of_volume_Å3_per_solute_atom": -10.1}, "structure": {"cell": {"a": 8.683, "c": 12.168}, "sites": [["La", "4a", 0, 0, 0.25], ["La", "8h", 0.166, 0.666, 0], ["In", "16l", 0.1423, 0.6423, 0.3149], ["Ge", "4c", 0, 0, 0]], "relaxed_in": "r²SCAN", "starting_structure": "a calculated one from the Materials Project"}, "ground_state": {"method": "r²SCAN", "program": "dft", "energy_above_hull_meV_per_atom": 10, "magnetic_order": "none"}, "notes_on_the_results": {"notes": ["Its heat of solution on Ge is 2.04 eV, counted from α-rhombohedral B (space group R-3m). That is for the growth of the host that favours the solute most, with a chemical potential, counted from the element at 0 K, of −0.89 eV for Ge, in equilibrium with solid La₄Ge₃ (structure by analogy), solid LaIn₂ from the Materials Project and solid La₂InGe₂ from the Materials Project. At saturation the heat on Ge is 2.60 eV, with chemical potentials, counted from the elements at 0 K, of −0.56 eV for B and −0.89 eV for Ge, in equilibrium with solid La₄Ge₃ (structure by analogy), solid LaIn₂ from the Materials Project, solid La₂InGe₂ from the Materials Project and solid LaB₆ from the Materials Project. That heat depends on how stable solid La₄Ge₃ really is, for which only a predicted structure was used. The higher the heat at saturation, the less dissolves there. The other elements' sites weren't calculated, and may be cheaper.", "Relaxing moves the nearest atoms: 6 La by 0.15 Å inwards on average. The B stays on the site, and as nearest neighbours has 6 La at 2.87 to 3.11 Å. By the cell's stress and the host's bulk modulus, each atom of B would shrink the crystal by 10.1 Å³, or 35% of a mean atom's volume. This state has no moments, and no run started with one on the solute.", "No site between the atoms was calculated, and B usually prefers one in a metal. The cell was relaxed again after the B had been pushed 0.3 Å off its place, so that no symmetry could hold it. That gained no more than 0.02 eV. A lower form may still have been missed. Zero-point motion and the entropy of vibrations are left out."]}, "run_times": {"this_property": ["Choice of a supercell: 2 s on 16 vCPUs (AMD EPYC).", "r²SCAN single point, 4 runs: from 12 s (16 atoms, 300 k-points) to 68 s (64 atoms, 75 k-points) on 16 vCPUs (AMD EPYC), summing to 1.8 min.", "r²SCAN relaxation in a fixed cell, 3 runs (64 atoms, 16 k-points): from 33 s (4 steps) to 2.9 min (6 steps) on 16 vCPUs (AMD EPYC), summing to 4.2 min.", "Together these used 96 vCPU-minutes.", "Its runs, timed or not, include those on the perfect crystal, but not any shared ones behind its elements' energies and its competing phases."]}}